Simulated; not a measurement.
{"formula": "RbTl2Ni2F7", "space_group": "I4/mmm", "property": "relaxed structure and formation energy", "method": {"name": "r²SCAN+U (U = 2.4 eV on Ni)", "program": "our DFT code", "known_error": "On oxides and halides with a U in our tests, it missed measured formation enthalpies by 0.03 eV per atom and volumes by 1% on average. Its competing phases and elements may have used any of our builds. Put on one zero, their energies agreed within 0.13 meV per atom in nine of ten, but about one magnetic run in fifty ended in another state."}, "notes": ["A learned potential took the relaxation's first steps, and DFT finished it. No distortion of lower symmetry was looked for, except any that an order of spins or orbitals brings, so the crystal may be unstable against one.", "The values with spin–orbit coupling rest on a further run, with no atom moved and the spins started along c. All the others leave it out. In our tests on six compounds, our DFT code and VASP differed by 0.01 eV per atom on average in the coupling's effect on the formation energy.", "The hull is built from a list of measured and predicted phases of these elements, in the same method. Most of those were relaxed by a learned potential and then loosely by DFT, which in a few left the potential's cell as it was.", "The energies of the metals with a U, and of O₂, F₂ and Cl₂, each have a shift that is fitted to measured formation enthalpies.", "In our tests on fluorides of Cr and Co, the method favoured the metal's higher valence by about 0.2 eV per metal atom, which bears on the energy above the hull.", "A label such as F1 counts that element's sites, in the structure's order.", "The formation energy is relative to bcc Rb, hcp Tl, Ni's fitted energy and F₂'s fitted energy.", "Our list of phases has no other structure of this formula, so none was compared.", "Its gap is called direct or indirect in the zone of the magnetic cell, which is twice as large as the crystal's primitive cell and folds its bands.", "In our tests on five chlorides and bromides, the gap in r²SCAN with a U was up to 1.5 eV too narrow. We have tested no fluoride, whose gap may be several eV too narrow.", "With spin–orbit coupling a gap in r²SCAN+U is usually too narrow, so it needn't be nearer the real one than the gap without.", "r²SCAN+U can choose the wrong magnetic order, or give one to a crystal that really has none."], "values": {"formation_energy_eV_per_atom": -2.334, "energy_above_hull_meV_per_atom": 0, "band_gap_eV": 4.16, "gap_is_direct": true, "least_direct_gap_eV": 4.16, "density_g_per_cm3": 6.75, "volume_Å3_per_atom": 15.26, "magnetic_order": "antiferromagnetic", "kind_of_order_is_decided_in_this_method": true, "net_moment_μB_per_formula_unit": 0.0, "formation_energy_with_spin_orbit_eV_per_atom": -2.301, "band_gap_with_spin_orbit_eV": 4.0, "dimensions_of_bonding": 3, "is_polar": false, "nearest_neighbours_Å": {"Ni–F": 1.97, "Rb–F": 2.87, "Tl–F": 2.87}, "neighbours": {"Rb": "12 F (4 at 2.87 and 8 at 2.89 Å) [RbF₁₂ cuboctahedron]", "Tl": "9 F (4 at 2.87, 4 at 2.90 and 1 at 2.97 Å)", "Ni": "6 F (1 at 1.97, 4 at 2.03 and 1 at 2.04 Å) [NiF₆ octahedron]", "F1": "2 Ni at 2.04 Å (180° apart) and 4 Rb at 2.87 Å", "F2": "1 Ni at 1.97 Å and 5 Tl (4 at 2.87 and 1 at 2.97 Å)", "F3": "2 Ni at 2.03 Å (179° apart), 2 Rb at 2.89 Å and 2 Tl at 2.90 Å"}, "shortest_distances_of_other_pairs_Å": {"Rb–Ni": 3.52, "Tl–Ni": 3.55}, "lowest_mixture_of_other_formulas": [{"formula": "Tl2NiF4", "space_group": "I4/mmm", "share_of_atoms": 0.583, "formation_energy_eV_per_atom": -2.107, "structure_is_from": "the Materials Project"}, {"formula": "RbNiF3", "space_group": "P6_3/mmc", "share_of_atoms": 0.417, "formation_energy_eV_per_atom": -2.647, "structure_is_from": "the Materials Project"}], "energy_above_that_mixture_meV_per_atom": -2}, "structure": {"cell": {"a": 4.058, "c": 22.233}, "sites": [["Rb", "2a", 0, 0, 0], ["Tl", "4e", 0, 0, 0.1857], ["Ni", "4e", 0, 0, 0.4081], ["F", "2b", 0, 0, 0.5], ["F", "4e", 0, 0, 0.3193], ["F", "8g", 0, 0.5, 0.0924]], "relaxed_in": "r²SCAN+U (U = 2.4 eV on Ni)", "before_relaxation": {"source": "a calculated one from the Alexandria database", "space_group": "I4/mmm", "cell": {"a": 4.123, "c": 22.505}, "sites": [["Rb", "2a", 0, 0, 0], ["Tl", "4e", 0, 0, 0.1857], ["Ni", "4e", 0, 0, 0.4077], ["F", "2b", 0, 0, 0.5], ["F", "4e", 0, 0, 0.3186], ["F", "8g", 0, 0.5, 0.0925]]}}, "notes_on_the_results": {"notes": ["Through its 9 F, Tl shares faces with 4 Tl and 4 Ni, edges with 4 Tl, and corners with 4 Tl and 1 Ni. Through its 6 F, Ni shares faces with 4 Tl, and corners with 1 Tl and 5 Ni (Ni–F–Ni 179 to 180°). That count leaves out Rb.", "Occupations of the d shells' natural orbitals, out of 1 for each spin, with U = 2.4 eV on Ni: Ni, majority 1.00 × 3, 0.99 × 2 and minority 1.00 × 3, 0.11, 0.10."]}, "run_times": {"relaxation_and_ground_state": ["The learned potential PET-OMat, first guess at the structure, which DFT may not use (12 atoms): 11 s on 4 vCPUs (AMD EPYC).", "Our DFT code, r²SCAN+U single point, 11 runs: from 5 s (12 atoms, 49 k-points, spin-polarised, light settings) to 10 s (24 atoms, 32 k-points, spin-polarised, light settings) on 4 vCPUs, summing to 73 s.", "Our DFT code, r²SCAN+U single point, 2 runs (24 atoms, 36 k-points, spin-polarised, light settings): 6 to 12 s each on 16 vCPUs (Intel Xeon).", "Our DFT code, r²SCAN+U relaxation (12 atoms, 49 k-points, spin-polarised, 7 steps): 11 s on 4 vCPUs (AMD EPYC).", "Our DFT code, r²SCAN+U relaxation, 2 runs (spin-polarised): 9 s (12 atoms, 243 k-points, 2 steps) and 41 s (24 atoms, 100 k-points, 5 steps) on 16 vCPUs (Intel Xeon).", "Our DFT code, r²SCAN+U single point with band energies, 7 runs (24 atoms, spin-polarised): from 13 s (100 k-points, bands at 18 k-points) to 54 s (100 k-points, bands at 60 k-points) on 16 vCPUs, summing to 3.4 min.", "Our DFT code, r²SCAN+U+SOC single point with band energies, 2 runs (24 atoms, 24 k-points): 41 s (bands at 12 k-points) and 47 s (with a search for the band edges over many further k-points) on 16 vCPUs (Intel Xeon).", "Together these used 1.7 vCPU-hours."]}}